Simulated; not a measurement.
{"formula": "CeO2", "space_group": "Fm-3m", "property": "point defect", "of": {"defect": "O vacancy"}, "method": {"name": "r²SCAN supercell at one k-point, searched from several starting structures in PBEsol, corrected for its size, and set against HSE06's band edges, with the energies of the states that are stable or nearly so from a larger supercell of 117 atoms", "program": "VASP 6.6.1, with our DFT code for the band edges and the permittivity, and pydefect 0.10.1 for the correction", "known_error": "Seven anion vacancies' levels were 0.6 eV from measured ones on average; formation energies were 0.5 eV off for Schottky and Frenkel pairs, nearly all in halides, and a like calculation of neutral oxygen vacancies was 0.8 eV off; those tests had no larger supercell."}, "notes": ["Charges from +2 to 0 were calculated, in a supercell of 60 atoms whose images lie 10.2 Å apart. There, at one mean-value k-point, away from Γ, VASP relaxed five defect structures with PBEsol, and then, with r²SCAN, the best at each charge that the defect held. A relaxation stops, often at its first step in the second functional, once it is predicted to gain under 4 meV more in the first or 8 meV in the second, and that gain is counted. One that runs out of steps may have up to 50 meV left. The size correction (after Kumagai and Oba) uses a static permittivity of 29.", "The remaining notes are on the crystal's structure and ground state.", "The gap in r²SCAN is typically 20 to 30% too narrow, by our tests."], "caution": "Some of these results are doubtful; see the notes after them.", "structure": {"cell": {"a": 5.438}, "sites": [["Ce", "4a", 0, 0, 0], ["O", "8c", 0.25, 0.25, 0.25]], "relaxed_in": "r²SCAN", "starting_structure": "a measured one from the Crystallography Open Database"}, "values": {"host_band_gap_eV": 3.51, "stable_charges": [2, 1, 0], "further_charges_may_be_stable": true, "transition_levels": [{"charges": "+2/+1", "above_valence_band_eV": 2.98, "below_conduction_band_eV": 0.53, "kind": "electron localised at the defect"}, {"charges": "+1/0", "above_valence_band_eV": null, "below_conduction_band_eV": null}], "formation_energy_with_fermi_level_at_valence_band_top_eV": {"+2": -5.24, "+1": -2.26, "0": null}, "formation_energy_with_fermi_level_in_mid_gap_eV": -1.73, "growth_for_these_energies": {"favours_the_defect": "most", "chemical_potentials_from_elements_at_0_K_eV": {"O": -3.25}, "in_equilibrium_with": ["solid Ce₁₁O₂₀ from the Materials Project"]}, "opposite_growth": {"chemical_potentials_from_elements_at_0_K_eV": {"O": -1.1}, "in_equilibrium_with": ["O₂ gas at 1000 K and 1 bar"], "adds_to_formation_energy_eV": 2.15}, "unpaired_electrons": {"+2": 0, "+1": 1}, "capture_of_a_carrier": {"charge_before": 1, "captures": "hole", "zero_phonon_line_eV": 2.98, "relaxation_energy_eV": 0.55, "mean_phonon_energy_meV": 63, "huang_rhys_factor": 8.7, "classical_barrier_to_nonradiative_capture_eV": 2.7, "emission_peak_if_radiative_eV": 2.43, "emission_width_at_300_K_eV": 0.48}}, "ground_state": {"method": "r²SCAN", "program": "our DFT code", "energy_above_hull_meV_per_atom": 0, "magnetic_order": "none"}, "notes_on_the_results": {"notes": ["Aligned by the mean electrostatic potential, HSE06's valence-band top lies 0.56 eV below r²SCAN's, and its conduction-band bottom 0.79 eV above r²SCAN's, whose gap is 2.16 eV with the supercell's settings. Unless it is said below, a deep level stays put while those edges move, so its depth changes by that edge's shift.", "With r²SCAN, VASP also relaxed the states that are stable or nearly so in a larger supercell, of 117 atoms whose images lie 12.8 Å apart, and corrected them likewise. That changed their energies by −0.03 eV at +2 and −0.05 eV at +1 with the electron trapped. The results include those changes, while the structures, the relaxation that follows a capture and any other state's energy are the first cell's. Counting from the valence-band top, the first cell alone gave (+2/+1) at 3.00 eV; (+1/0) not settled.", "At the level (+2/+1) the electron is localised on a single Ce (one with 7 O neighbours). Its energy is taken from the orbital that it fills, in the distorted cell with that orbital empty, since r²SCAN would spread it out, and moves with the conduction-band bottom from r²SCAN to HSE06. The level (+1/0) isn't given: a further electron may well be held like the one before it, but this method can't show how deeply. It isn't known whether the defect can turn negative.", "At a charge of +2, its 4 nearest Ce (at first 2.35 Å away) move about 0.15 Å outwards, and its 6 nearest O (at first 2.72 Å away) move about 0.2 Å inwards. At a charge of +1 the defect has the localised electron. 93% of its orbital is on one Ce. The Ce's 7 bonds to O, of 2.24 to 2.32 Å, lengthen by between 0.05 and 0.08 Å.", "At a charge of +1 the defect can capture a hole from the valence-band top, which frees 2.98 eV. The atoms then move, by 1.1 amu^½ Å in mass-weighted distance, and give 0.55 eV to phonons, so the emission peaks at 2.43 eV. Of that relaxation, 0.24 eV is the correction for the cell's size, mostly for the ions' polarisation beyond it. The motion and its forces are only those within the cell. By the forces that set off that motion, the phonons' mean energy is 63 meV, and so the Huang–Rhys factor is 8.7. That makes the band 0.44 eV wide at half its height in the cold, and 0.48 eV at 300 K. The two states' parabolas cross 2.7 eV up, which is the classical barrier to capture without light. Any error in HSE06's gap passes into these energies. Stiff modes rule the phonons' mean energy, so the Huang–Rhys factor is a lower bound. In our tests in GaN, this method's emission peaks were 0.15 to 0.9 eV too low.", "Much of the conduction-band bottom lies on Ce, whose 4f levels r²SCAN misplaces, so the defect's levels are less sure than usual.", "By this method an electron also traps itself in the perfect crystal, by 0.26 eV, so no more than the rest of its depth binds it to the defect.", "These numbers aren't settled, and are only for information. With the Fermi level at the valence-band top, the formation energy came out at 1.20 eV or less at a charge of 0. A bound isn't a run's energy, but that of the next charge with a weakly bound carrier added.", "O₂ is taken as no richer than at 1000 K and 1 bar, and all else is at 0 K. With the Fermi level less than 2.62 eV above the valence-band top its energy is below zero, so it would form until it had pushed the Fermi level back.", "HSE06 often makes so wide a gap too narrow, by a few tenths of an eV or, in the widest, by over 2 eV, so levels may lie further from one edge or both than is given, and one just inside the true gap may be missed. The edges' error also passes into the formation energies of charged states, and of those with a shallow or localised carrier."]}, "run_times": {"this_property": ["Our DFT code, r²SCAN single point (3 atoms, 6×6×6 k-mesh): 2 s on 4 vCPUs (AMD EPYC).", "Our DFT code, HSE06 single point with band energies (3 atoms, 6×6×6 k-mesh, bands at 4 k-points): 15 s on 16 vCPUs (AMD EPYC).", "Our DFT code, r²SCAN single point with band energies (3 atoms, 432 k-points, bands at 4 k-points): 3 s on 4 vCPUs (AMD EPYC).", "Our DFT code, r²SCAN DFPT Γ-point phonons, permittivity and Born charges with their ground state (3 atoms, 7×7×7 k-mesh, 8×8×8 k-mesh for the field's response in a reduced basis, 12×12×12 k-mesh for the sum of the electric susceptibility): 41 s on 4 vCPUs (AMD EPYC).", "pydefect, finite-size charge corrections, 9 runs: 2 to 3 s each on 4 vCPUs, summing to 21 s.", "Its runs, timed or not, include those on the perfect crystal, and any on an element, but not those behind its hull of competing phases."]}}